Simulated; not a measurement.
{"material": "TaIr on Ge(001)", "family": "metallic compounds on silicon and germanium", "design": {"semiconductor": "Ge", "face": "(001)", "contact": "TaIr"}, "name": "TaIr on Ge(001)", "semiconductor": "Ge", "semiconductor_face": "(001)", "contact": "TaIr", "contact_structure": "relaxed from COD 1523600", "contact_space_group": "Pmma", "spin": "none, so any magnetic order is left out", "terminating_element": null, "segregated_element": null, "method": "Periodic cells of alternating semiconductor and contact, each with two interfaces and its own orientation of the contact, which takes the strain. The learned potential PET-MAD chose each cell's endings and arrangement. Our DFT code then relaxed all but the semiconductor's middle in r²SCAN (PAW, 480 eV). A barrier joins r²SCAN's Fermi level to the bulk's HSE06 band edges through the electrostatic potential in that middle, with spin–orbit coupling in the valence edge. It and the interface energy are means of the cell's two interfaces. The interface energy is against the bulk semiconductor and the strained contact, whose strain energy is the learned potential's, at the chemical potentials given, which are in the middle of any range that is left free, and against the pure element for any added atoms. That with no reservoir has each cell at the potentials that favour it least, of those that the two crystals allow. A relaxation has settled once its forces are under 0.12 eV/Å and the next step promises under 0.03 eV, or once they are under 0.35 eV/Å and two steps have gained under 0.03 eV.", "check_against_measurements": {"summary": "This method failed its comparison with measurements on such contacts. Against published barriers of 12 compound contacts on Si and Ge, half of them sputtered nitrides and most with one reading, it was 0.30 eV off (root mean square). The difference between two contacts was 0.36 eV off, which is worse than the 0.26 eV of predicting none, and had the right sign in only 7 of 18 pairs that differ by 0.2 eV or more. Three of the nitrides, including the worst miss, had an amorphous layer at the interface, which the calculation lacks, but it fails without them too. SiGe and interface energies are unchecked. So these values are this method's, and aren't known to be a real contact's.", "properties": {}}, "known_limit": "In the comparison with measurements, six of the seven contacts on Ge whose electron barriers were calculated under 0.35 eV measure 0.49 to 0.60 eV. So a low calculated electron barrier on Ge, or a high one for holes, is probably not a real contact's.", "notes": ["every interface is clean and at 0 K; the search lets the outer 3 to 4 Å of each crystal mix, which for a reactive metal can take up most or all of the contact, as that may be only 11 Å thick", "the search is short and can miss the lowest arrangement, and the barriers have no image lowering or band bending", "the k-mesh is shifted to leave out the zone's centre, so states at a band's very edge aren't sampled; a negative barrier means that the Fermi level lies in the band, and its size is rough", "VASP supplied the band edges' small steps from the k-mesh to the true extrema, and the spin–orbit shift"], "caution": "Some of these results are doubtful; see the notes after them.", "electron_barrier_eV": 0.57, "hole_barrier_eV": 0.08, "hse06_band_gap_eV": 0.65, "interface_energy_J_per_m2": 1.35, "interface_energy_with_no_reservoir_J_per_m2": 1.43, "values_are": "means over the cells", "cells_without_a_result": 0, "barrier_standard_error_eV": 0.08, "barrier_standard_error_is": "from the 0.14 eV by which such a contact's cells usually scatter", "chemical_potentials_against_the_elements_eV": {"Ge": 0.0, "Ta": -0.64, "Ir": -0.64}, "cells": [{"contact_face": "(100)", "contact_strains_percent": [-0.8, -2.0], "area_angstrom2": 80.5, "formula": "Ge86Ir37Ta35", "electron_barrier_eV": 0.44, "hole_barrier_eV": 0.22, "interface_energy_J_per_m2": 1.33, "k_mesh": [6, 2, 1], "largest_force_eV_per_angstrom": 0.081, "relaxation_settled": true, "thickest_mixed_layer_angstrom": 0.3, "contact_atoms": 72, "contact_atoms_over_3.6_angstrom_from_the_semiconductors": 44, "structure_from_the_learned_potential": {"lattice_angstrom": [[4.013, 4.013, 0.0], [-12.04, 8.027, 0.0], [8.14, -4.139, 38.631]], "species": ["Ir", "Ta", "Ir", "Ta", "Ta", "Ta", "Ir", "Ir", "Ir", "Ir", "Ta", "Ta", "Ir", "Ir", "Ta", "Ir", "Ir", "Ir", "Ir", "Ta", "Ta", "Ta", "Ta", "Ge", "Ge", "Ge", "Ge", "Ge", "Ge", "Ge", "Ge", "Ge", "Ge", "Ge", "Ge", "Ge", "Ge", "Ge", "Ge", "Ge", "Ge", "Ge", "Ge", "Ge", "Ge", "Ge", "Ge", "Ge", "Ge", "Ge", "Ge", "Ge", "Ge", "Ge", "Ge", "Ge", "Ge", "Ge", "Ge", "Ge", "Ge", "Ge", "Ge", "Ge", "Ge", "Ge", "Ge", "Ge", "Ge", "Ge", "Ge", "Ge", "Ge", "Ge", "Ge", "Ge", "Ge", "Ge", "Ge", "Ge", "Ge", "Ge", "Ge", "Ge", "Ge", "Ge", "Ge", "Ge", "Ge", "Ge", "Ge", "Ge", "Ge", "Ge", "Ge", "Ge", "Ge", "Ge", "Ge", "Ge", "Ge", "Ge", "Ge", "Ge", "Ir", "Ge", "Ge", "Ge", "Ge", "Ge", "Ta", "Ta", "Ta", "Ta", "Ta", "Ir", "Ta", "Ir", "Ir", "Ir", "Ir", "Ir", "Ir", "Ta", "Ir", "Ir", "Ir", "Ta", "Ta", "Ir", "Ta", "Ta", "Ir", "Ta", "Ta", "Ta", "Ta", "Ta", "Ta", "Ta", "Ir", "Ir", "Ir", "Ir", "Ir", "Ir", "Ir", "Ir", "Ir", "Ir", "Ir", "Ir", "Ta", "Ta", "Ta", "Ta", "Ta", "Ta"], "cartesian_positions_angstrom": [[-2.085, 4.026, -15.619], [-2.73, 6.667, -15.995], [-0.079, 6.008, -15.53], [-1.396, 1.296, -15.702], [-6.022, 9.987, -15.749], [-4.73, 4.63, -16.031], [-5.341, 7.256, -15.744], [-7.354, 5.313, -15.747], [-8.672, 10.606, -15.668], [-10.663, 8.643, -15.661], [-8.01, 7.957, -15.73], [0.609, 3.298, -15.668], [-1.852, 7.802, -13.784], [-3.828, 5.706, -13.76], [-1.282, 5.249, -13.228], [1.414, 4.485, -13.427], [-0.738, 2.664, -13.423], [-7.179, 9.133, -13.482], [-9.258, 7.264, -13.471], [-4.5, 8.452, -13.435], [-7.943, 11.914, -13.413], [-9.964, 9.937, -13.302], [-6.496, 6.46, -13.315], [-3.276, 3.263, -13.4], [0.004, 1.542, -11.306], [-4.069, 6.713, -11.469], [-7.956, 10.324, -11.309], [-8.324, 6.085, -11.354], [0.375, 5.656, -11.296], [-6.092, 6.114, -10.141], [-1.973, 6.014, -10.226], [-10.01, 10.014, -9.958], [-1.844, 1.97, -9.751], [-6.101, 10.081, -9.756], [-5.984, 4.033, -8.742], [-2.005, 4.116, -8.579], [2.0, 3.948, -8.44], [-10.013, 8.086, -8.43], [-6.059, 7.985, -8.519], [-3.968, 8.006, -7.206], [-4.04, 4.042, -7.185], [-0.038, 4.039, -7.084], [4.017, 4.008, -7.045], [-8.007, 8.014, -7.04], [-0.015, 2.023, -5.666], [-8.022, 5.971, -5.693], [-8.015, 10.027, -5.646], [-0.001, 6.063, -5.696], [-4.009, 6.028, -5.716], [-6.02, 10.033, -4.257], [-2.007, 6.02, -4.257], [-6.02, 6.02, -4.257], [2.007, 2.007, -4.257], [-2.007, 2.007, -4.257], [-10.033, 8.027, -2.838], [-2.007, 8.027, -2.838], [-6.02, 8.027, -2.838], [2.007, 4.013, -2.838], [-2.007, 4.013, -2.838], [-4.013, 8.027, -1.419], [0.0, 4.013, -1.419], [-4.013, 4.013, -1.419], [-8.027, 8.027, -1.419], [4.013, 4.013, -1.419], [-8.027, 6.02, 0.0], [0.0, 6.02, 0.0], [-4.013, 6.02, 0.0], [-8.027, 10.033, 0.0], [0.0, 2.007, 0.0], [-2.007, 6.02, 1.419], [2.007, 2.007, 1.419], [-2.007, 2.007, 1.419], [-6.02, 6.02, 1.419], [-6.02, 10.033, 1.419], [-2.007, 8.027, 2.838], [2.007, 4.013, 2.838], [-2.007, 4.013, 2.838], [-6.02, 8.027, 2.838], [-10.033, 8.027, 2.838], [0.0, 4.013, 4.257], [-8.027, 8.027, 4.257], [4.013, 4.013, 4.257], [-4.013, 4.013, 4.257], [-4.013, 8.027, 4.257], [-0.027, 6.011, 5.72], [-8.035, 10.026, 5.636], [-0.035, 2.022, 5.658], [-4.012, 6.018, 5.727], [-7.972, 6.02, 5.688], [-6.02, 10.083, 7.011], [-10.05, 10.003, 7.025], [-2.012, 2.042, 7.123], [-6.001, 5.97, 7.209], [-2.028, 5.995, 7.221], [2.159, 3.97, 8.404], [-6.048, 8.125, 8.432], [-10.121, 8.035, 8.476], [-2.138, 3.989, 8.671], [-2.011, 7.955, 8.739], [0.139, 4.008, 9.705], [-8.09, 8.182, 9.761], [-4.16, 8.156, 9.984], [-8.032, 11.996, 10.032], [-4.443, 4.126, 10.697], [-2.003, 3.627, 11.157], [-7.866, 6.26, 11.17], [0.122, 2.099, 11.296], [-8.33, 9.937, 11.405], [-5.016, 6.401, 11.479], [0.694, 5.53, 11.47], [-8.131, 12.059, 13.21], [-1.53, 5.413, 13.25], [-4.758, 8.729, 13.307], [1.882, 2.035, 13.306], [-3.6, 3.465, 13.304], [-0.847, 2.742, 13.666], [-6.802, 6.732, 13.487], [-7.355, 9.364, 13.682], [-9.481, 7.411, 13.717], [-2.147, 8.064, 13.822], [1.281, 4.653, 13.711], [-4.107, 6.073, 13.817], [0.822, 1.074, 15.601], [-6.47, 10.441, 15.94], [-0.464, 6.382, 15.672], [-2.473, 4.404, 15.642], [2.874, 3.08, 15.622], [-3.114, 7.061, 16.068], [-8.483, 8.423, 15.931], [-7.817, 5.715, 15.731], [0.183, 3.727, 15.946], [-1.83, 1.735, 15.949], [-5.781, 7.759, 15.74], [-5.127, 5.044, 16.053], [-2.995, 2.914, 18.239], [-6.329, 6.257, 18.247], [2.336, 1.586, 18.123], [-0.988, 4.917, 18.229], [-4.324, 8.262, 18.276], [0.328, -0.418, 18.139], [-5.625, 3.549, 18.281], [-8.981, 6.901, 18.156], [-0.304, 2.225, 18.164], [-3.619, 5.55, 18.278], [-6.973, 8.91, 18.162], [1.701, 4.237, 18.168], [0.617, 5.33, 20.56], [-6.743, 4.659, 20.648], [-10.113, 8.022, 20.422], [-1.386, 3.326, 20.557], [-4.734, 6.665, 20.63], [-8.105, 10.032, 20.418], [-4.047, 3.978, 20.619], [-7.384, 7.301, 20.477], [1.277, 2.655, 20.485], [-2.048, 5.992, 20.61], [-5.385, 9.314, 20.514], [-0.732, 0.646, 20.5]]}, "structure_relaxed_in_r2scan": {"lattice_angstrom": [[4.013, 4.013, 0.0], [-12.04, 8.027, 0.0], [7.894, -4.026, 38.455]], "species": ["Ir", "Ta", "Ir", "Ta", "Ta", "Ta", "Ir", "Ir", "Ir", "Ir", "Ta", "Ta", "Ir", "Ir", "Ta", "Ir", "Ir", "Ir", "Ir", "Ta", "Ta", "Ta", "Ta", "Ge", "Ge", "Ge", "Ge", "Ge", "Ge", "Ge", "Ge", "Ge", "Ge", "Ge", "Ge", "Ge", "Ge", "Ge", "Ge", "Ge", "Ge", "Ge", "Ge", "Ge", "Ge", "Ge", "Ge", "Ge", "Ge", "Ge", "Ge", "Ge", "Ge", "Ge", "Ge", "Ge", "Ge", "Ge", "Ge", "Ge", "Ge", "Ge", "Ge", "Ge", "Ge", "Ge", "Ge", "Ge", "Ge", "Ge", "Ge", "Ge", "Ge", "Ge", "Ge", "Ge", "Ge", "Ge", "Ge", "Ge", "Ge", "Ge", "Ge", "Ge", "Ge", "Ge", "Ge", "Ge", "Ge", "Ge", "Ge", "Ge", "Ge", "Ge", "Ge", "Ge", "Ge", "Ge", "Ge", "Ge", "Ge", "Ge", "Ge", "Ge", "Ir", "Ge", "Ge", "Ge", "Ge", "Ge", "Ta", "Ta", "Ta", "Ta", "Ta", "Ir", "Ta", "Ir", "Ir", "Ir", "Ir", "Ir", "Ir", "Ta", "Ir", "Ir", "Ir", "Ta", "Ta", "Ir", "Ta", "Ta", "Ir", "Ta", "Ta", "Ta", "Ta", "Ta", "Ta", "Ta", "Ir", "Ir", "Ir", "Ir", "Ir", "Ir", "Ir", "Ir", "Ir", "Ir", "Ir", "Ir", "Ta", "Ta", "Ta", "Ta", "Ta", "Ta"], "cartesian_positions_angstrom": [[-2.086, 4.099, -15.586], [-2.762, 6.776, -15.923], [-0.074, 6.088, -15.514], [-1.364, 1.416, -15.626], [-6.036, 10.094, -15.74], [-4.754, 4.729, -15.997], [-5.398, 7.366, -15.632], [-7.388, 5.404, -15.604], [-8.655, 10.662, -15.594], [-10.678, 8.713, -15.622], [-8.053, 8.069, -15.776], [0.614, 3.43, -15.616], [-1.79, 7.847, -13.716], [-3.814, 5.754, -13.711], [-1.281, 5.286, -13.245], [1.433, 4.622, -13.369], [-0.683, 2.757, -13.368], [-7.08, 9.098, -13.496], [-9.232, 7.336, -13.479], [-4.454, 8.416, -13.334], [-7.942, 11.943, -13.355], [-9.944, 9.967, -13.272], [-6.485, 6.436, -13.198], [-3.257, 3.271, -13.356], [-0.044, 1.552, -11.293], [-4.049, 6.738, -11.373], [-7.904, 10.298, -11.347], [-8.364, 6.178, -11.363], [0.302, 5.58, -11.22], [-6.111, 6.109, -10.128], [-2.017, 6.009, -10.098], [-10.007, 9.992, -10.011], [-1.875, 1.981, -9.727], [-6.108, 10.051, -9.735], [-6.006, 4.053, -8.681], [-2.014, 4.091, -8.506], [2.01, 3.924, -8.458], [-10.018, 8.083, -8.442], [-6.048, 7.971, -8.492], [-3.977, 8.01, -7.161], [-4.055, 4.043, -7.138], [-0.012, 4.021, -7.073], [4.018, 4.008, -7.051], [-8.018, 8.016, -7.04], [-0.016, 2.012, -5.661], [-8.026, 5.985, -5.681], [-8.014, 10.029, -5.65], [-0.0, 6.048, -5.688], [-4.01, 6.032, -5.693], [-6.02, 10.033, -4.257], [-2.007, 6.02, -4.257], [-6.02, 6.02, -4.257], [2.007, 2.007, -4.257], [-2.007, 2.007, -4.257], [-10.033, 8.027, -2.838], [-2.007, 8.027, -2.838], [-6.02, 8.027, -2.838], [2.007, 4.013, -2.838], [-2.007, 4.013, -2.838], [-4.013, 8.027, -1.419], [0.0, 4.013, -1.419], [-4.013, 4.013, -1.419], [-8.027, 8.027, -1.419], [4.013, 4.013, -1.419], [-8.027, 6.02, 0.0], [0.0, 6.02, 0.0], [-4.013, 6.02, 0.0], [-8.027, 10.033, 0.0], [0.0, 2.007, 0.0], [-2.007, 6.02, 1.419], [2.007, 2.007, 1.419], [-2.007, 2.007, 1.419], [-6.02, 6.02, 1.419], [-6.02, 10.033, 1.419], [-2.007, 8.027, 2.838], [2.007, 4.013, 2.838], [-2.007, 4.013, 2.838], [-6.02, 8.027, 2.838], [-10.033, 8.027, 2.838], [0.0, 4.013, 4.257], [-8.027, 8.027, 4.257], [4.013, 4.013, 4.257], [-4.013, 4.013, 4.257], [-4.013, 8.027, 4.257], [-0.011, 6.004, 5.697], [-8.04, 10.027, 5.63], [-0.028, 2.022, 5.661], [-4.001, 6.022, 5.712], [-7.974, 6.022, 5.68], [-6.024, 10.095, 6.991], [-10.046, 9.992, 7.032], [-2.014, 2.035, 7.115], [-5.99, 5.972, 7.183], [-1.999, 6.011, 7.173], [2.173, 3.961, 8.404], [-6.025, 8.129, 8.383], [-10.112, 8.023, 8.488], [-2.167, 4.012, 8.606], [-1.92, 7.961, 8.702], [0.102, 3.985, 9.63], [-8.046, 8.156, 9.732], [-4.101, 8.177, 9.882], [-8.036, 12.014, 10.062], [-4.461, 4.229, 10.763], [-2.025, 3.676, 11.09], [-7.734, 6.213, 11.101], [0.181, 2.139, 11.278], [-8.387, 9.91, 11.372], [-5.033, 6.534, 11.431], [0.649, 5.539, 11.422], [-8.166, 12.034, 13.165], [-1.605, 5.378, 13.199], [-4.758, 8.773, 13.246], [1.864, 2.0, 13.281], [-3.682, 3.425, 13.257], [-0.933, 2.717, 13.55], [-6.81, 6.765, 13.47], [-7.35, 9.356, 13.605], [-9.479, 7.364, 13.65], [-2.177, 8.065, 13.77], [1.257, 4.594, 13.586], [-4.121, 6.048, 13.745], [0.687, 1.139, 15.554], [-6.534, 10.506, 15.852], [-0.595, 6.43, 15.611], [-2.584, 4.451, 15.603], [2.759, 3.138, 15.58], [-3.23, 7.122, 16.005], [-8.573, 8.509, 15.839], [-7.901, 5.777, 15.694], [0.077, 3.737, 15.798], [-1.964, 1.756, 15.809], [-5.879, 7.835, 15.699], [-5.232, 5.105, 15.999], [-3.162, 3.027, 18.061], [-6.493, 6.387, 18.146], [2.148, 1.696, 17.99], [-1.152, 5.027, 18.05], [-4.495, 8.401, 18.175], [0.146, -0.309, 17.986], [-5.796, 3.656, 18.229], [-9.159, 7.039, 18.082], [-0.505, 2.349, 18.08], [-3.779, 5.654, 18.229], [-7.153, 9.04, 18.094], [1.505, 4.357, 18.072], [0.375, 5.509, 20.376], [-6.952, 4.806, 20.531], [-10.35, 8.185, 20.307], [-1.621, 3.49, 20.39], [-4.94, 6.817, 20.518], [-8.338, 10.198, 20.304], [-4.28, 4.139, 20.544], [-7.601, 7.462, 20.394], [1.056, 2.807, 20.394], [-2.274, 6.146, 20.544], [-5.594, 9.474, 20.443], [-0.96, 0.802, 20.397]]}}, {"contact_face": "(100)", "contact_strains_percent": [3.2, -3.1], "area_angstrom2": 96.6, "formula": "Ge96Ir43Ta42", "electron_barrier_eV": 0.62, "hole_barrier_eV": 0.03, "interface_energy_J_per_m2": 1.26, "rough_electron_barriers_at_the_semiconductors_upper_and_lower_faces_from_the_field_in_its_middle_eV": [0.55, 0.69], "k_mesh": [6, 2, 1], "largest_force_eV_per_angstrom": 0.099, "relaxation_settled": true, "thickest_mixed_layer_angstrom": 0.3, "contact_atoms": 85, "contact_atoms_over_3.6_angstrom_from_the_semiconductors": 56, "structure_from_the_learned_potential": {"lattice_angstrom": [[4.013, 4.013, 0.0], [-12.04, 12.04, 0.0], [0.42, -3.668, 36.742]], "species": ["Ta", "Ta", "Ta", "Ta", "Ta", "Ta", "Ta", "Ir", "Ir", "Ir", "Ir", "Ir", "Ir", "Ir", "Ir", "Ir", "Ir", "Ir", "Ir", "Ir", "Ir", "Ta", "Ta", "Ta", "Ta", "Ta", "Ta", "Ta", "Ge", "Ge", "Ge", "Ge", "Ge", "Ir", "Ge", "Ge", "Ge", "Ge", "Ge", "Ge", "Ge", "Ge", "Ge", "Ge", "Ge", "Ge", "Ge", "Ge", "Ge", "Ge", "Ge", "Ge", "Ge", "Ge", "Ge", "Ge", "Ge", "Ge", "Ge", "Ge", "Ge", "Ge", "Ge", "Ge", "Ge", "Ge", "Ge", "Ge", "Ge", "Ge", "Ge", "Ge", "Ge", "Ge", "Ge", "Ge", "Ge", "Ge", "Ge", "Ge", "Ge", "Ge", "Ge", "Ge", "Ge", "Ge", "Ge", "Ge", "Ge", "Ge", "Ge", "Ge", "Ge", "Ge", "Ge", "Ge", "Ge", "Ge", "Ge", "Ge", "Ge", "Ge", "Ge", "Ge", "Ge", "Ge", "Ge", "Ge", "Ge", "Ge", "Ge", "Ge", "Ge", "Ge", "Ge", "Ge", "Ge", "Ge", "Ge", "Ge", "Ge", "Ge", "Ge", "Ge", "Ge", "Ta", "Ta", "Ta", "Ta", "Ta", "Ta", "Ta", "Ir", "Ir", "Ir", "Ir", "Ir", "Ir", "Ir", "Ir", "Ir", "Ir", "Ir", "Ir", "Ir", "Ir", "Ta", "Ta", "Ta", "Ta", "Ta", "Ta", "Ta", "Ta", "Ta", "Ta", "Ta", "Ta", "Ta", "Ta", "Ir", "Ir", "Ir", "Ir", "Ir", "Ir", "Ir", "Ir", "Ir", "Ir", "Ir", "Ir", "Ir", "Ir", "Ta", "Ta", "Ta", "Ta", "Ta", "Ta", "Ta"], "cartesian_positions_angstrom": [[-5.474, 10.012, -15.886], [-2.598, 9.41, -15.908], [-3.692, 4.832, -15.894], [-8.36, 10.574, -15.85], [-7.213, 15.154, -15.82], [-0.822, 4.256, -15.828], [1.983, 3.685, -15.804], [-4.671, 7.399, -15.569], [-1.779, 6.844, -15.527], [-6.418, 12.544, -15.48], [1.067, 6.259, -15.471], [-9.264, 13.145, -15.434], [-7.546, 7.936, -15.482], [-0.065, 1.694, -15.451], [-9.82, 10.766, -13.677], [-5.167, 5.194, -13.702], [-2.256, 4.643, -13.673], [-6.962, 10.195, -13.672], [-4.101, 9.558, -13.653], [-8.63, 15.442, -13.59], [0.573, 4.069, -13.509], [-6.128, 7.668, -13.253], [-3.167, 7.164, -13.179], [-1.523, 1.972, -13.16], [-4.996, 12.2, -13.084], [-10.669, 13.363, -13.065], [-0.342, 6.753, -13.099], [-7.826, 12.713, -12.967], [-4.234, 5.239, -11.381], [-7.798, 10.13, -11.37], [-3.994, 10.317, -11.302], [-8.076, 14.928, -11.278], [0.096, 2.88, -11.174], [-2.333, 3.571, -11.076], [-9.659, 11.893, -10.948], [-6.142, 13.198, -10.833], [0.596, 5.372, -10.98], [-1.92, 6.165, -10.866], [-2.048, 9.869, -9.856], [-5.925, 9.914, -9.787], [2.09, 2.747, -9.628], [-2.046, 7.705, -8.686], [-2.056, 3.321, -8.634], [-6.012, 12.046, -8.582], [-9.962, 12.534, -8.537], [-5.96, 7.875, -8.454], [1.96, 4.753, -8.249], [-0.033, 7.89, -7.212], [0.044, 0.13, -7.093], [-7.995, 12.138, -7.134], [-8.02, 8.039, -7.123], [-3.945, 7.902, -7.1], [-0.108, 4.028, -7.115], [-8.028, 10.078, -5.712], [-8.004, 14.124, -5.693], [-4.009, 5.896, -5.709], [-4.009, 9.994, -5.712], [0.035, 2.074, -5.64], [-0.057, 6.003, -5.666], [-2.007, 10.033, -4.257], [-6.02, 10.033, -4.257], [2.007, 6.02, -4.257], [-2.007, 6.02, -4.257], [-6.02, 14.047, -4.257], [2.007, 2.007, -4.257], [-6.02, 8.027, -2.838], [-6.02, 12.04, -2.838], [-2.007, 4.013, -2.838], [-2.007, 8.027, -2.838], [-10.033, 12.04, -2.838], [2.007, 4.013, -2.838], [0.0, 8.027, -1.419], [-4.013, 8.027, -1.419], [4.013, 4.013, -1.419], [0.0, 4.013, -1.419], [-4.013, 12.04, -1.419], [-8.027, 12.04, -1.419], [-4.013, 6.02, 0.0], [-4.013, 10.033, 0.0], [0.0, 2.007, 0.0], [0.0, 6.02, 0.0], [-8.027, 10.033, 0.0], [-8.027, 14.047, 0.0], [2.007, 6.02, 1.419], [-2.007, 6.02, 1.419], [-6.02, 14.047, 1.419], [2.007, 2.007, 1.419], [-2.007, 10.033, 1.419], [-6.02, 10.033, 1.419], [-2.007, 4.013, 2.838], [-2.007, 8.027, 2.838], [-10.033, 12.04, 2.838], [2.007, 4.013, 2.838], [-6.02, 8.027, 2.838], [-6.02, 12.04, 2.838], [4.013, 4.013, 4.257], [0.0, 4.013, 4.257], [-4.013, 12.04, 4.257], [-8.027, 12.04, 4.257], [0.0, 8.027, 4.257], [-4.013, 8.027, 4.257], [0.009, 2.009, 5.776], [0.098, 5.995, 5.699], [-8.026, 10.055, 5.666], [-8.137, 14.075, 5.688], [-4.017, 5.992, 5.676], [-4.02, 10.03, 5.652], [-10.092, 10.343, 6.942], [-1.955, 5.676, 6.966], [-5.998, 10.167, 7.058], [-2.049, 9.884, 7.06], [1.982, 2.07, 7.329], [2.044, 5.976, 7.325], [-6.047, 12.334, 8.155], [-2.013, 7.711, 8.155], [-10.198, 12.023, 8.766], [-1.785, 4.006, 8.828], [1.956, 4.036, 8.926], [-5.848, 9.335, 9.386], [-6.28, 6.67, 9.395], [-7.902, 12.153, 9.722], [-0.149, 7.845, 9.717], [-0.027, 1.828, 9.77], [-3.904, 7.686, 9.752], [-8.206, 8.324, 9.768], [0.435, 4.183, 11.224], [3.293, 3.686, 11.373], [-4.088, 10.002, 11.422], [-9.835, 11.145, 11.488], [-2.361, 4.829, 11.492], [-6.929, 10.509, 11.586], [-5.268, 5.434, 11.583], [-7.75, 13.297, 11.924], [-0.377, 6.682, 11.902], [1.364, 1.648, 11.938], [-1.487, 2.244, 11.933], [-4.911, 12.608, 12.064], [-3.233, 7.379, 12.049], [-6.078, 7.98, 12.143], [1.906, 3.982, 13.716], [-8.418, 10.9, 13.858], [-3.809, 5.12, 13.852], [-0.942, 4.556, 13.803], [-11.272, 11.468, 13.829], [-5.523, 10.329, 13.918], [-2.689, 9.717, 13.908], [-0.033, 1.999, 14.12], [-9.207, 13.479, 14.157], [1.115, 6.555, 14.128], [-6.38, 12.897, 14.22], [-1.712, 7.146, 14.184], [-7.509, 8.304, 14.268], [-4.604, 7.726, 14.253], [0.61, 4.995, 16.376], [3.47, 4.431, 16.385], [-2.252, 5.558, 16.393], [-3.992, 10.724, 16.473], [-5.132, 6.124, 16.441], [-6.865, 11.311, 16.45], [-9.725, 11.894, 16.412], [1.473, 2.49, 16.322], [-7.72, 13.959, 16.374], [-1.388, 3.036, 16.311], [-3.112, 8.2, 16.385], [-0.238, 7.624, 16.346], [-5.991, 8.788, 16.4], [-4.86, 13.383, 16.392], [2.186, 5.518, 18.672], [-11.023, 12.984, 18.679], [-0.689, 6.085, 18.674], [-6.452, 7.24, 18.713], [-3.57, 6.66, 18.69], [-5.307, 11.842, 18.735], [-8.17, 12.413, 18.725], [0.008, 3.482, 18.652], [-9.179, 14.953, 18.703], [-2.847, 4.042, 18.649], [-4.59, 9.202, 18.718], [-1.709, 8.625, 18.688], [-7.454, 9.789, 18.725], [-6.314, 14.388, 18.721]]}, "structure_relaxed_in_r2scan": {"lattice_angstrom": [[4.013, 4.013, 0.0], [-12.04, 12.04, 0.0], [0.427, -3.735, 36.616]], "species": ["Ta", "Ta", "Ta", "Ta", "Ta", "Ta", "Ta", "Ir", "Ir", "Ir", "Ir", "Ir", "Ir", "Ir", "Ir", "Ir", "Ir", "Ir", "Ir", "Ir", "Ir", "Ta", "Ta", "Ta", "Ta", "Ta", "Ta", "Ta", "Ge", "Ge", "Ge", "Ge", "Ge", "Ir", "Ge", "Ge", "Ge", "Ge", "Ge", "Ge", "Ge", "Ge", "Ge", "Ge", "Ge", "Ge", "Ge", "Ge", "Ge", "Ge", "Ge", "Ge", "Ge", "Ge", "Ge", "Ge", "Ge", "Ge", "Ge", "Ge", "Ge", "Ge", "Ge", "Ge", "Ge", "Ge", "Ge", "Ge", "Ge", "Ge", "Ge", "Ge", "Ge", "Ge", "Ge", "Ge", "Ge", "Ge", "Ge", "Ge", "Ge", "Ge", "Ge", "Ge", "Ge", "Ge", "Ge", "Ge", "Ge", "Ge", "Ge", "Ge", "Ge", "Ge", "Ge", "Ge", "Ge", "Ge", "Ge", "Ge", "Ge", "Ge", "Ge", "Ge", "Ge", "Ge", "Ge", "Ge", "Ge", "Ge", "Ge", "Ge", "Ge", "Ge", "Ge", "Ge", "Ge", "Ge", "Ge", "Ge", "Ge", "Ge", "Ge", "Ge", "Ge", "Ta", "Ta", "Ta", "Ta", "Ta", "Ta", "Ta", "Ir", "Ir", "Ir", "Ir", "Ir", "Ir", "Ir", "Ir", "Ir", "Ir", "Ir", "Ir", "Ir", "Ir", "Ta", "Ta", "Ta", "Ta", "Ta", "Ta", "Ta", "Ta", "Ta", "Ta", "Ta", "Ta", "Ta", "Ta", "Ir", "Ir", "Ir", "Ir", "Ir", "Ir", "Ir", "Ir", "Ir", "Ir", "Ir", "Ir", "Ir", "Ir", "Ta", "Ta", "Ta", "Ta", "Ta", "Ta", "Ta"], "cartesian_positions_angstrom": [[-5.51, 10.023, -15.837], [-2.598, 9.397, -15.837], [-3.675, 4.778, -15.83], [-8.437, 10.565, -15.833], [-7.284, 15.135, -15.81], [-0.831, 4.208, -15.797], [1.939, 3.656, -15.787], [-4.677, 7.379, -15.582], [-1.798, 6.805, -15.504], [-6.479, 12.494, -15.46], [1.056, 6.21, -15.483], [-9.307, 13.112, -15.42], [-7.585, 7.904, -15.462], [-0.098, 1.642, -15.449], [-9.879, 10.734, -13.65], [-5.128, 5.252, -13.66], [-2.256, 4.619, -13.592], [-7.056, 10.161, -13.645], [-4.182, 9.432, -13.628], [-8.658, 15.405, -13.558], [0.551, 4.036, -13.492], [-6.15, 7.65, -13.289], [-3.104, 7.11, -13.2], [-1.556, 1.962, -13.18], [-5.032, 12.19, -13.081], [-10.702, 13.306, -13.091], [-0.34, 6.73, -13.093], [-7.839, 12.712, -12.986], [-4.234, 5.065, -11.349], [-7.87, 10.211, -11.337], [-3.992, 10.383, -11.346], [-8.026, 14.906, -11.248], [0.077, 2.83, -11.157], [-2.37, 3.444, -11.017], [-9.676, 12.021, -10.925], [-6.177, 13.11, -10.825], [0.571, 5.255, -11.102], [-1.945, 6.101, -10.882], [-2.062, 9.869, -9.862], [-5.934, 9.941, -9.796], [2.115, 2.83, -9.607], [-2.044, 7.691, -8.68], [-2.075, 3.26, -8.564], [-6.014, 12.035, -8.542], [-9.961, 12.598, -8.508], [-5.945, 7.885, -8.465], [1.982, 4.748, -8.142], [-0.043, 7.917, -7.19], [0.07, 0.11, -7.052], [-8.002, 12.123, -7.114], [-8.004, 8.045, -7.128], [-3.941, 7.916, -7.095], [-0.123, 4.013, -7.096], [-8.029, 10.067, -5.701], [-8.001, 14.104, -5.677], [-4.01, 5.916, -5.695], [-4.006, 10.001, -5.715], [0.039, 2.072, -5.622], [-0.066, 6.01, -5.657], [-2.007, 10.033, -4.257], [-6.02, 10.033, -4.257], [2.007, 6.02, -4.257], [-2.007, 6.02, -4.257], [-6.02, 14.047, -4.257], [2.007, 2.007, -4.257], [-6.02, 8.027, -2.838], [-6.02, 12.04, -2.838], [-2.007, 4.013, -2.838], [-2.007, 8.027, -2.838], [-10.033, 12.04, -2.838], [2.007, 4.013, -2.838], [0.0, 8.027, -1.419], [-4.013, 8.027, -1.419], [4.013, 4.013, -1.419], [0.0, 4.013, -1.419], [-4.013, 12.04, -1.419], [-8.027, 12.04, -1.419], [-4.013, 6.02, 0.0], [-4.013, 10.033, 0.0], [0.0, 2.007, 0.0], [0.0, 6.02, 0.0], [-8.027, 10.033, 0.0], [-8.027, 14.047, 0.0], [2.007, 6.02, 1.419], [-2.007, 6.02, 1.419], [-6.02, 14.047, 1.419], [2.007, 2.007, 1.419], [-2.007, 10.033, 1.419], [-6.02, 10.033, 1.419], [-2.007, 4.013, 2.838], [-2.007, 8.027, 2.838], [-10.033, 12.04, 2.838], [2.007, 4.013, 2.838], [-6.02, 8.027, 2.838], [-6.02, 12.04, 2.838], [4.013, 4.013, 4.257], [0.0, 4.013, 4.257], [-4.013, 12.04, 4.257], [-8.027, 12.04, 4.257], [0.0, 8.027, 4.257], [-4.013, 8.027, 4.257], [0.014, 2.014, 5.78], [0.092, 6.004, 5.698], [-8.013, 10.054, 5.662], [-8.097, 14.081, 5.665], [-3.996, 5.996, 5.675], [-4.006, 10.032, 5.643], [-10.07, 10.358, 6.939], [-1.948, 5.67, 6.985], [-5.982, 10.175, 7.043], [-2.033, 9.894, 7.045], [2.038, 2.124, 7.273], [2.035, 6.007, 7.324], [-5.974, 12.335, 8.135], [-2.03, 7.73, 8.137], [-10.056, 12.099, 8.689], [-1.762, 4.002, 8.849], [1.949, 4.053, 8.924], [-5.821, 9.43, 9.393], [-6.272, 6.566, 9.413], [-7.811, 12.173, 9.739], [-0.18, 7.9, 9.713], [0.024, 1.627, 9.687], [-3.93, 7.718, 9.741], [-8.128, 8.322, 9.757], [0.33, 4.199, 11.154], [3.151, 3.688, 11.492], [-4.078, 10.024, 11.454], [-9.847, 11.198, 11.423], [-2.366, 4.85, 11.456], [-6.953, 10.504, 11.59], [-5.222, 5.472, 11.633], [-7.751, 13.421, 11.856], [-0.413, 6.678, 11.872], [1.253, 1.633, 11.864], [-1.59, 2.257, 11.837], [-4.934, 12.608, 12.028], [-3.273, 7.418, 12.048], [-6.11, 8.002, 12.127], [1.83, 3.989, 13.723], [-8.466, 10.903, 13.793], [-3.793, 5.184, 13.891], [-0.953, 4.592, 13.784], [-11.307, 11.485, 13.811], [-5.538, 10.35, 13.91], [-2.704, 9.729, 13.91], [-0.112, 2.014, 14.072], [-9.303, 13.507, 14.083], [1.108, 6.599, 14.09], [-6.49, 12.916, 14.153], [-1.701, 7.181, 14.159], [-7.575, 8.344, 14.247], [-4.64, 7.762, 14.25], [0.584, 4.95, 16.302], [3.403, 4.377, 16.274], [-2.246, 5.52, 16.337], [-4.012, 10.677, 16.386], [-5.131, 6.085, 16.381], [-6.916, 11.266, 16.355], [-9.799, 11.845, 16.283], [1.419, 2.433, 16.3], [-7.781, 13.902, 16.321], [-1.415, 3.003, 16.289], [-3.115, 8.168, 16.37], [-0.237, 7.594, 16.325], [-6.018, 8.758, 16.375], [-4.906, 13.353, 16.351], [2.193, 5.369, 18.568], [-11.024, 12.812, 18.55], [-0.668, 5.954, 18.6], [-6.449, 7.086, 18.612], [-3.54, 6.53, 18.624], [-5.324, 11.695, 18.599], [-8.184, 12.262, 18.582], [0.059, 3.324, 18.619], [-9.178, 14.802, 18.661], [-2.763, 3.884, 18.608], [-4.534, 9.058, 18.655], [-1.631, 8.478, 18.639], [-7.404, 9.624, 18.66], [-6.305, 14.223, 18.655]]}}, {"contact_face": "(100)", "contact_strains_percent": [1.4, -4.2], "area_angstrom2": 80.5, "formula": "Ge86Ir38Ta37", "electron_barrier_eV": 0.65, "hole_barrier_eV": 0.01, "interface_energy_J_per_m2": 1.46, "rough_electron_barriers_at_the_semiconductors_upper_and_lower_faces_from_the_field_in_its_middle_eV": [0.78, 0.51], "depth_of_the_deepest_atom_whose_bonding_differs_from_the_bulks_angstrom": 4.4, "k_mesh": [6, 2, 1], "largest_force_eV_per_angstrom": 0.071, "relaxation_settled": true, "thickest_mixed_layer_angstrom": 0.6, "contact_atoms": 75, "contact_atoms_over_3.6_angstrom_from_the_semiconductors": 48, "structure_from_the_learned_potential": {"lattice_angstrom": [[4.013, 4.013, 0.0], [-12.04, 8.027, 0.0], [2.891, -3.945, 38.647]], "species": ["Ta", "Ta", "Ta", "Ta", "Ta", "Ir", "Ta", "Ir", "Ir", "Ir", "Ir", "Ir", "Ir", "Ir", "Ir", "Ir", "Ir", "Ta", "Ta", "Ta", "Ta", "Ta", "Ir", "Ta", "Ge", "Ge", "Ge", "Ge", "Ge", "Ge", "Ir", "Ge", "Ge", "Ge", "Ge", "Ge", "Ge", "Ge", "Ge", "Ge", "Ge", "Ge", "Ge", "Ge", "Ge", "Ge", "Ge", "Ge", "Ge", "Ge", "Ge", "Ge", "Ge", "Ge", "Ge", "Ge", "Ge", "Ge", "Ge", "Ge", "Ge", "Ge", "Ge", "Ge", "Ge", "Ge", "Ge", "Ge", "Ge", "Ge", "Ge", "Ge", "Ge", "Ge", "Ge", "Ge", "Ge", "Ge", "Ge", "Ge", "Ge", "Ge", "Ge", "Ge", "Ge", "Ge", "Ge", "Ge", "Ge", "Ge", "Ge", "Ge", "Ge", "Ge", "Ge", "Ge", "Ge", "Ge", "Ge", "Ge", "Ge", "Ge", "Ge", "Ge", "Ge", "Ge", "Ta", "Ge", "Ge", "Ir", "Ge", "Ge", "Ge", "Ta", "Ta", "Ta", "Ta", "Ir", "Ir", "Ta", "Ta", "Ir", "Ir", "Ir", "Ir", "Ir", "Ir", "Ta", "Ir", "Ir", "Ta", "Ta", "Ta", "Ir", "Ir", "Ta", "Ta", "Ta", "Ta", "Ta", "Ta", "Ta", "Ta", "Ir", "Ir", "Ir", "Ir", "Ir", "Ir", "Ir", "Ir", "Ir", "Ir", "Ir", "Ir", "Ta", "Ta", "Ta", "Ta", "Ta", "Ta"], "cartesian_positions_angstrom": [[-1.151, 0.812, -17.402], [-10.48, 8.182, -17.413], [-2.484, 6.135, -17.37], [-7.838, 7.488, -17.399], [0.183, 5.487, -17.358], [-7.098, 4.799, -17.354], [-5.152, 6.816, -17.35], [-4.4, 4.128, -17.339], [-5.77, 9.456, -17.339], [-8.418, 10.199, -17.348], [-1.721, 3.472, -17.327], [0.938, 2.844, -17.309], [-3.927, 5.954, -15.146], [-9.28, 7.211, -15.148], [-6.612, 6.545, -15.128], [-7.903, 12.01, -15.115], [-1.266, 5.265, -15.072], [-3.209, 3.28, -15.056], [-9.838, 10.035, -15.083], [-1.889, 7.914, -15.032], [-0.537, 2.583, -15.054], [-7.25, 9.246, -15.009], [1.422, 4.6, -14.934], [-4.587, 8.617, -14.947], [-10.216, 8.213, -13.12], [-0.228, 4.395, -12.963], [2.85, 4.408, -12.968], [-6.473, 7.495, -12.909], [-4.429, 4.081, -12.729], [-3.134, 7.868, -12.658], [-6.133, 9.867, -12.543], [-8.584, 10.113, -12.284], [-0.206, 2.233, -11.55], [-7.769, 5.937, -11.5], [-3.978, 6.004, -11.272], [-0.088, 6.144, -11.25], [1.955, 2.002, -10.229], [-5.969, 9.999, -10.104], [-2.044, 2.097, -9.929], [-2.035, 5.954, -9.795], [-5.969, 6.039, -9.81], [-10.029, 8.034, -8.716], [2.028, 3.979, -8.666], [-6.008, 8.102, -8.524], [-2.005, 8.012, -8.444], [-2.001, 3.985, -8.391], [-8.001, 12.03, -7.209], [-8.064, 8.069, -7.17], [0.076, 3.984, -7.109], [-4.029, 8.059, -7.063], [-4.022, 3.997, -7.021], [0.012, 1.97, -5.704], [-8.031, 6.074, -5.687], [-8.031, 10.054, -5.711], [0.008, 5.982, -5.661], [-4.019, 6.036, -5.658], [-6.02, 10.033, -4.257], [-2.007, 6.02, -4.257], [-6.02, 6.02, -4.257], [2.007, 2.007, -4.257], [-2.007, 2.007, -4.257], [-10.033, 8.027, -2.838], [-2.007, 8.027, -2.838], [-6.02, 8.027, -2.838], [2.007, 4.013, -2.838], [-2.007, 4.013, -2.838], [-4.013, 8.027, -1.419], [0.0, 4.013, -1.419], [-4.013, 4.013, -1.419], [-8.027, 8.027, -1.419], [4.013, 4.013, -1.419], [-8.027, 6.02, 0.0], [0.0, 6.02, 0.0], [-4.013, 6.02, 0.0], [-8.027, 10.033, 0.0], [0.0, 2.007, 0.0], [-2.007, 6.02, 1.419], [2.007, 2.007, 1.419], [-2.007, 2.007, 1.419], [-6.02, 6.02, 1.419], [-6.02, 10.033, 1.419], [-2.007, 8.027, 2.838], [2.007, 4.013, 2.838], [-2.007, 4.013, 2.838], [-6.02, 8.027, 2.838], [-10.033, 8.027, 2.838], [0.0, 4.013, 4.257], [-8.027, 8.027, 4.257], [4.013, 4.013, 4.257], [-4.013, 4.013, 4.257], [-4.013, 8.027, 4.257], [0.026, 6.054, 5.743], [-8.076, 10.012, 5.722], [0.021, 1.977, 5.676], [-4.018, 6.074, 5.693], [-7.972, 5.996, 5.693], [-6.015, 9.224, 6.916], [-10.101, 9.85, 7.245], [-2.029, 6.342, 7.131], [-5.974, 6.545, 7.166], [-1.927, 1.94, 7.185], [-9.65, 7.434, 7.89], [-1.985, 4.168, 8.188], [2.451, 4.641, 9.433], [-8.031, 6.954, 9.712], [-2.234, 7.634, 9.427], [0.852, 2.361, 9.798], [-4.714, 8.437, 9.506], [-7.028, 11.673, 9.86], [-5.699, 6.193, 9.589], [-8.596, 9.758, 9.895], [-3.824, 4.575, 9.795], [-0.23, 4.796, 9.832], [-3.817, 6.9, 11.715], [-9.216, 8.244, 12.005], [-1.122, 6.37, 11.802], [-6.46, 7.678, 11.858], [-7.232, 10.288, 12.014], [2.144, 2.931, 12.016], [1.546, 5.694, 11.895], [0.114, 0.896, 12.088], [-0.517, 3.594, 12.025], [-4.577, 9.6, 11.87], [-5.905, 4.967, 12.046], [-3.159, 4.302, 12.104], [-5.02, 7.837, 14.146], [-7.696, 8.52, 14.25], [0.964, 3.876, 14.27], [-10.358, 9.222, 14.322], [-2.359, 7.163, 14.182], [-5.793, 10.523, 14.302], [-8.414, 11.216, 14.361], [-7.172, 5.85, 14.227], [0.336, 6.53, 14.244], [-1.007, 1.906, 14.333], [-1.722, 4.571, 14.345], [-4.47, 5.189, 14.286], [0.248, 0.947, 16.627], [-9.105, 8.272, 16.602], [1.578, 5.622, 16.614], [-1.089, 6.318, 16.598], [-3.761, 6.95, 16.56], [-6.428, 7.6, 16.552], [-7.206, 10.283, 16.636], [-4.537, 9.606, 16.602], [2.161, 2.95, 16.648], [-0.509, 3.634, 16.647], [-3.198, 4.284, 16.611], [-5.885, 4.943, 16.583], [-10.383, 9.253, 18.958], [-7.706, 8.585, 18.944], [-1.026, 1.895, 18.955], [0.317, 6.583, 18.949], [-2.362, 7.247, 18.93], [-5.029, 7.921, 18.925], [-8.364, 11.259, 18.961], [-5.685, 10.597, 18.947], [0.991, 3.911, 18.965], [-1.697, 4.584, 18.941], [-4.376, 5.261, 18.926], [-7.034, 5.936, 18.93]]}, "structure_relaxed_in_r2scan": {"lattice_angstrom": [[4.013, 4.013, 0.0], [-12.04, 8.027, 0.0], [2.834, -4.121, 38.601]], "species": ["Ta", "Ta", "Ta", "Ta", "Ta", "Ir", "Ta", "Ir", "Ir", "Ir", "Ir", "Ir", "Ir", "Ir", "Ir", "Ir", "Ir", "Ta", "Ta", "Ta", "Ta", "Ta", "Ir", "Ta", "Ge", "Ge", "Ge", "Ge", "Ge", "Ge", "Ir", "Ge", "Ge", "Ge", "Ge", "Ge", "Ge", "Ge", "Ge", "Ge", "Ge", "Ge", "Ge", "Ge", "Ge", "Ge", "Ge", "Ge", "Ge", "Ge", "Ge", "Ge", "Ge", "Ge", "Ge", "Ge", "Ge", "Ge", "Ge", "Ge", "Ge", "Ge", "Ge", "Ge", "Ge", "Ge", "Ge", "Ge", "Ge", "Ge", "Ge", "Ge", "Ge", "Ge", "Ge", "Ge", "Ge", "Ge", "Ge", "Ge", "Ge", "Ge", "Ge", "Ge", "Ge", "Ge", "Ge", "Ge", "Ge", "Ge", "Ge", "Ge", "Ge", "Ge", "Ge", "Ge", "Ge", "Ge", "Ge", "Ge", "Ge", "Ge", "Ge", "Ge", "Ge", "Ge", "Ta", "Ge", "Ge", "Ir", "Ge", "Ge", "Ge", "Ta", "Ta", "Ta", "Ta", "Ir", "Ir", "Ta", "Ta", "Ir", "Ir", "Ir", "Ir", "Ir", "Ir", "Ta", "Ir", "Ir", "Ta", "Ta", "Ta", "Ir", "Ir", "Ta", "Ta", "Ta", "Ta", "Ta", "Ta", "Ta", "Ta", "Ir", "Ir", "Ir", "Ir", "Ir", "Ir", "Ir", "Ir", "Ir", "Ir", "Ir", "Ir", "Ta", "Ta", "Ta", "Ta", "Ta", "Ta"], "cartesian_positions_angstrom": [[-1.1, 0.788, -17.37], [-10.415, 8.206, -17.409], [-2.44, 6.138, -17.36], [-7.802, 7.47, -17.364], [0.226, 5.53, -17.304], [-7.059, 4.807, -17.331], [-5.1, 6.821, -17.331], [-4.355, 4.167, -17.317], [-5.739, 9.472, -17.32], [-8.369, 10.228, -17.326], [-1.688, 3.497, -17.326], [0.985, 2.871, -17.297], [-3.902, 5.956, -15.104], [-9.258, 7.247, -15.149], [-6.571, 6.558, -15.104], [-7.865, 12.016, -15.098], [-1.242, 5.289, -15.076], [-3.177, 3.302, -14.97], [-9.799, 10.063, -15.057], [-1.828, 7.909, -15.044], [-0.537, 2.6, -15.096], [-7.218, 9.245, -14.976], [1.437, 4.618, -14.897], [-4.542, 8.67, -14.937], [-10.174, 8.255, -13.082], [-0.215, 4.329, -12.964], [2.902, 4.404, -12.95], [-6.383, 7.504, -12.893], [-4.47, 3.998, -12.667], [-3.115, 7.806, -12.691], [-6.119, 9.882, -12.521], [-8.574, 10.129, -12.216], [-0.213, 2.206, -11.49], [-7.766, 5.907, -11.574], [-4.029, 5.971, -11.278], [-0.119, 6.06, -11.227], [1.944, 1.989, -10.167], [-5.951, 9.993, -10.073], [-2.08, 2.059, -9.893], [-2.075, 5.928, -9.786], [-6.021, 6.025, -9.797], [-10.046, 8.015, -8.667], [2.004, 3.963, -8.619], [-6.037, 8.087, -8.506], [-2.029, 7.991, -8.448], [-2.041, 3.967, -8.38], [-8.024, 12.024, -7.178], [-8.074, 8.057, -7.14], [0.038, 3.977, -7.097], [-4.041, 8.043, -7.059], [-4.049, 3.99, -7.014], [0.007, 1.97, -5.695], [-8.034, 6.055, -5.684], [-8.033, 10.048, -5.7], [0.0, 5.979, -5.656], [-4.024, 6.026, -5.655], [-6.02, 10.033, -4.257], [-2.007, 6.02, -4.257], [-6.02, 6.02, -4.257], [2.007, 2.007, -4.257], [-2.007, 2.007, -4.257], [-10.033, 8.027, -2.838], [-2.007, 8.027, -2.838], [-6.02, 8.027, -2.838], [2.007, 4.013, -2.838], [-2.007, 4.013, -2.838], [-4.013, 8.027, -1.419], [0.0, 4.013, -1.419], [-4.013, 4.013, -1.419], [-8.027, 8.027, -1.419], [4.013, 4.013, -1.419], [-8.027, 6.02, 0.0], [0.0, 6.02, 0.0], [-4.013, 6.02, 0.0], [-8.027, 10.033, 0.0], [0.0, 2.007, 0.0], [-2.007, 6.02, 1.419], [2.007, 2.007, 1.419], [-2.007, 2.007, 1.419], [-6.02, 6.02, 1.419], [-6.02, 10.033, 1.419], [-2.007, 8.027, 2.838], [2.007, 4.013, 2.838], [-2.007, 4.013, 2.838], [-6.02, 8.027, 2.838], [-10.033, 8.027, 2.838], [0.0, 4.013, 4.257], [-8.027, 8.027, 4.257], [4.013, 4.013, 4.257], [-4.013, 4.013, 4.257], [-4.013, 8.027, 4.257], [0.025, 6.049, 5.746], [-8.05, 10.02, 5.73], [0.038, 1.985, 5.669], [-4.021, 6.072, 5.675], [-7.975, 6.01, 5.706], [-5.987, 9.192, 6.972], [-10.062, 9.91, 7.212], [-2.038, 6.356, 7.102], [-5.964, 6.533, 7.125], [-1.915, 1.977, 7.18], [-9.62, 7.488, 7.863], [-1.981, 4.206, 8.192], [2.41, 4.68, 9.419], [-8.016, 6.941, 9.695], [-2.206, 7.69, 9.373], [0.878, 2.376, 9.768], [-4.753, 8.481, 9.469], [-7.05, 11.698, 9.837], [-5.682, 6.237, 9.552], [-8.532, 9.727, 9.872], [-3.825, 4.646, 9.801], [-0.248, 4.791, 9.861], [-3.853, 6.936, 11.657], [-9.249, 8.254, 12.006], [-1.119, 6.44, 11.75], [-6.5, 7.736, 11.807], [-7.275, 10.35, 12.032], [2.128, 2.923, 11.953], [1.519, 5.748, 11.848], [0.075, 0.943, 12.099], [-0.535, 3.567, 12.013], [-4.618, 9.614, 11.87], [-5.943, 4.987, 12.012], [-3.161, 4.378, 12.134], [-5.031, 7.825, 14.103], [-7.705, 8.518, 14.204], [0.963, 3.852, 14.261], [-10.36, 9.227, 14.298], [-2.392, 7.126, 14.102], [-5.798, 10.486, 14.319], [-8.414, 11.229, 14.355], [-7.178, 5.856, 14.212], [0.32, 6.508, 14.179], [-1.022, 1.91, 14.316], [-1.725, 4.549, 14.36], [-4.52, 5.145, 14.264], [0.231, 0.977, 16.581], [-9.122, 8.269, 16.572], [1.558, 5.613, 16.581], [-1.093, 6.336, 16.558], [-3.77, 6.932, 16.488], [-6.433, 7.597, 16.517], [-7.231, 10.254, 16.625], [-4.565, 9.582, 16.59], [2.144, 2.933, 16.637], [-0.535, 3.623, 16.647], [-3.234, 4.252, 16.609], [-5.931, 4.912, 16.577], [-10.393, 9.149, 18.933], [-7.721, 8.5, 18.922], [-1.042, 1.8, 18.925], [0.307, 6.494, 18.928], [-2.384, 7.136, 18.892], [-5.042, 7.815, 18.873], [-8.379, 11.172, 18.932], [-5.704, 10.493, 18.935], [0.983, 3.822, 18.957], [-1.71, 4.508, 18.93], [-4.411, 5.169, 18.905], [-7.06, 5.856, 18.906]]}}], "notes_on_the_results": {"notes": ["at hole barriers under 0.02 eV the Fermi level is inside r²SCAN's own valence band, whose holes may hold the barrier up", "the search could add or remove atoms at the chemical potentials given, as if from a reservoir, and the interface energy includes what that gained; had the two crystals been their only source, with pure elements left over, the same cells would give 1.43 J/m², or less if those elements reacted in turn"]}, "run_times": ["structure search with the learned potential PET-MAD, 3 runs (158 to 181 atoms): 1,058 to 1,368 s each on 16 vCPUs (AMD EPYC).", "r²SCAN relaxation in our DFT code, 3 runs (158 to 181 atoms): 557 to 696 s each on 16 vCPUs (AMD EPYC, Intel Xeon).", "r²SCAN single point in our DFT code (158 atoms): 393 s on 60 vCPUs (Intel Xeon).", "r²SCAN single point in our DFT code, 2 runs (161 to 181 atoms): 229 to 232 s each on 60 vCPUs (Intel Xeon)."]}